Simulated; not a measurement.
{"material": "amorphous SiO₂/largely crystalline HfO₂ with an oxide layer of 50% Ce and 50% Zr", "family": "dipole layers between amorphous silica and largely crystalline hafnia", "design": {"dopant": "Ce", "codopant": "Zr", "share": 50}, "added_cations_1e14_per_cm2": {"Ce": 3.63, "Zr": 3.63}, "method": "Learned potentials made this structure. NEP89 quenched the two films, and PET-MAD relaxed them, and then, with every mass set to 25 u, melted the middle of the stack at 5000 K, held it at 3200 K for 4.5 ps, cooled it to 1400 K in 9 ps and then to 100 K, and relaxed it. r²SCAN at 500 eV (PAW, Γ point, dipole correction) then relaxed it for up to 12 steps, towards 0.12 eV/Å. Atoms tagged 0 stayed where the potentials put them, and those tagged 2 moved as one body. The undoped stacks' and crystalline oxides' values were calculated beforehand in the DFT code, with the same PAW files. A threshold shift is the vacuum step of a blank, which is the same stack with a layer of HfO₂, less this stack's.", "check_against_measurements": "This method missed its check: for six elements, differences between mean shifts were 0.32 V off, where 0.25 was allowed and predicting no change gives 0.44. That supports a large change's direction, and not its size. The other quantities are unchecked. No measured shift was compared for Ce. No measured shift was compared for Zr.", "limits": "There is no silicon channel, gate metal or fixed charge, and the layer was put at the interface by hand. The potentials have no explicit long-range electrostatics. PET-MAD's energies favour large dipoles more than r²SCAN's do, so it probably exaggerates differences between layers. The slab's free faces can set its gap. The melt's height is fixed by an assumed volume for each oxide, which the added thickness mostly repeats.", "note": "This is one small glass. Its step scatters from glass to glass by 0.6 to 1.2 V, depending on the layer, so only the mean of many is a prediction. A state's shares are as the DFT code divides it among the atoms, and another division would give other shares.", "zero_of_the_shifts": "The blank only adds HfO₂ to HfO₂, which should shift nothing, yet its vacuum step lies 0.26 ± 0.05 V from that of the stack with no layer, for an unknown cause. So the zero of these shifts is unsure by about that much, and those from the blank were mostly more negative than the measured ones.", "threshold_shift_of_all_cells_V": {"mean": -0.404, "standard_error": 0.06, "cells": 124, "mean_from_the_stack_with_no_layer": -0.144}, "r2SCAN": {"vacuum_step_hafnia_less_silica_eV": -1.386, "slab_gap_eV": 1.272, "highest_filled_state_shares": {"Si": 0.0, "O": 0.95, "Hf": 0.04, "Zr": 0.0, "Ce": 0.0}, "lowest_empty_state_shares": {"Si": 0.0, "O": 0.03, "Hf": 0.0, "Zr": 0.0, "Ce": 0.97}, "threshold_shift_V": -0.636, "largest_force_left_eV_per_angstrom": 0.148, "dopants": {"Ce": {"effective_coordination_number": 5.08, "oxygen_bond_angstrom": 2.242, "share_of_its_oxygens_on_Si": 0.43, "share_of_its_oxygens_on_Hf": 0.62}, "Zr": {"effective_coordination_number": 4.88, "oxygen_bond_angstrom": 2.062, "share_of_its_oxygens_on_Si": 0.5, "share_of_its_oxygens_on_Hf": 0.38}}, "Si_O_Si_bridges": 40, "oxygens_on_one_Si": 17, "O_O_bonds": 0}, "structure_from_the_learned_potentials": {"cell_angstrom": [10.5, 10.5, 30.0], "elements": "Si O Si O Si O Si Si O O O Si O Si O O O Si O O O O Si O Si O O O O Si O O O O O O Si Si Si Si Si O O O O O Si O O O O O O O O O Si O O O Si Si O O O Si O Si O O Si Si O O Hf Hf O O Hf O Hf O O O O Hf Hf O Hf O Hf O O Hf O O O O O Hf O Hf O O O O Hf O O O O Hf O O Hf O O Hf Hf O O Hf O Hf Hf O Hf O O O Hf O O O Hf O O O O O O Hf Hf O Zr O Ce O O O O O O Ce Ce O Zr O O Zr O O O O O Zr O Ce", "tags": "010100001111110111111101100110010010111010000111100000100001010011010010121221122121122112221112211121211111221211112211122212121221221222121222111111111111111111111111", "positions_angstrom": [[3.743, 9.258, 7.581], [5.161, 0.087, 13.064], [0.996, 9.025, 6.739], [5.417, 8.004, 12.771], [5.669, 6.847, 7.747], [3.729, 0.395, 7.794], [1.188, 6.043, 6.42], [9.689, 3.949, 6.188], [8.809, 1.759, 15.357], [4.135, 3.079, 18.73], [4.01, 1.398, 11.074], [8.634, 0.329, 9.234], [0.935, 7.84, 10.678], [1.264, 3.605, 11.061], [6.398, 7.084, 9.172], [5.201, 3.789, 11.24], [1.477, 4.231, 12.575], [4.913, 4.494, 15.432], [0.26, 4.597, 10.232], [9.111, 0.484, 10.752], [7.658, 6.104, 12.807], [0.641, 2.149, 11.07], [3.985, 4.706, 6.541], [1.465, 1.915, 15.306], [0.089, 0.646, 11.509], [5.349, 4.508, 5.616], [6.988, 3.467, 7.449], [3.978, 5.384, 14.353], [3.508, 9.298, 11.571], [10.188, 5.199, 8.854], [9.614, 4.097, 7.816], [10.201, 1.311, 13.129], [8.946, 6.193, 9.139], [3.477, 3.138, 6.78], [10.275, 9.526, 12.384], [4.702, 2.614, 8.861], [3.806, 0.294, 12.194], [8.971, 6.154, 13.753], [4.179, 2.869, 10.38], [4.295, 1.884, 7.477], [6.091, 9.333, 13.547], [2.595, 9.152, 6.432], [4.532, 5.652, 7.792], [8.241, 4.316, 5.483], [0.747, 9.041, 8.35], [2.719, 3.582, 10.325], [10.127, 8.058, 11.674], [8.284, 9.176, 8.855], [10.201, 6.94, 12.892], [8.18, 1.117, 6.445], [0.695, 7.567, 6.073], [9.844, 1.242, 8.454], [0.072, 10.287, 6.251], [0.232, 5.026, 5.602], [1.293, 10.363, 10.528], [2.716, 5.594, 6.016], [6.854, 4.629, 6.298], [5.634, 1.477, 6.664], [7.288, 1.22, 8.856], [3.998, 3.149, 15.562], [9.772, 1.103, 6.803], [1.967, 0.508, 14.673], [5.046, 8.304, 7.244], [3.22, 8.6, 8.974], [8.664, 7.878, 10.962], [8.066, 7.593, 9.46], [6.85, 6.189, 6.808], [1.665, 8.998, 9.701], [0.929, 5.877, 8.031], [10.278, 2.436, 6.004], [3.788, 7.976, 12.462], [7.044, 1.832, 7.36], [3.404, 8.036, 16.669], [3.043, 2.956, 22.504], [4.8, 9.485, 16.652], [1.794, 6.448, 24.09], [5.898, 4.703, 24.514], [10.484, 4.003, 16.567], [2.984, 9.964, 20.36], [0.648, 4.699, 24.517], [1.795, 2.951, 24.09], [4.256, 8.269, 20.916], [8.292, 2.95, 22.505], [5.83, 8.981, 15.075], [1.612, 2.507, 18.554], [9.706, 8.198, 22.986], [7.044, 2.951, 24.091], [8.538, 9.838, 16.112], [2.937, 2.857, 20.402], [0.65, 8.199, 24.511], [4.457, 8.203, 22.986], [5.572, 9.952, 22.701], [9.378, 4.7, 20.574], [5.465, 4.696, 18.95], [1.347, 6.236, 15.174], [0.65, 1.201, 24.513], [8.292, 6.454, 22.504], [9.427, 1.181, 20.924], [6.867, 4.595, 20.554], [5.408, 7.98, 19.251], [3.091, 4.704, 24.463], [8.071, 6.396, 20.319], [0.32, 6.447, 22.701], [4.154, 1.173, 20.872], [1.329, 6.474, 18.766], [9.516, 8.166, 20.829], [8.131, 9.954, 20.455], [9.368, 9.974, 18.866], [0.322, 2.951, 22.7], [3.041, 9.95, 22.503], [2.725, 7.956, 13.714], [9.707, 4.699, 22.987], [1.653, 1.183, 20.768], [4.182, 4.618, 20.837], [0.29, 1.084, 19.341], [1.773, 8.188, 20.565], [8.342, 1.204, 24.462], [1.793, 9.949, 24.088], [0.308, 8.243, 19.13], [6.668, 6.377, 18.85], [0.806, 9.862, 14.851], [9.707, 1.201, 22.987], [5.899, 1.201, 24.516], [7.043, 6.452, 24.089], [8.028, 2.95, 20.263], [3.092, 8.201, 24.461], [2.694, 6.308, 20.38], [3.091, 1.203, 24.456], [6.96, 3.241, 18.384], [8.338, 4.702, 24.459], [4.457, 4.702, 22.987], [9.165, 6.861, 18.607], [8.342, 8.202, 24.463], [8.291, 9.952, 22.505], [2.236, 5.842, 13.488], [5.571, 2.951, 22.702], [3.042, 6.451, 22.504], [5.9, 8.204, 24.513], [6.172, 4.29, 14.422], [0.318, 9.95, 22.701], [5.483, 0.964, 16.888], [4.459, 1.201, 22.985], [7.045, 9.951, 24.092], [5.571, 6.453, 22.699], [1.71, 8.08, 15.76], [3.576, 6.467, 11.912], [3.317, 2.0, 17.058], [9.465, 4.647, 14.006], [4.136, 6.399, 19.017], [0.093, 8.232, 17.004], [7.633, 9.671, 13.314], [5.253, 5.019, 16.889], [7.152, 1.034, 19.728], [5.732, 5.328, 12.611], [7.496, 1.396, 17.392], [6.969, 8.296, 20.503], [10.225, 3.04, 14.834], [8.652, 6.992, 15.136], [3.146, 0.024, 15.718], [8.479, 8.008, 16.834], [2.57, 0.672, 13.182], [9.407, 2.555, 18.752], [1.485, 10.01, 18.806], [4.252, 9.647, 18.725], [1.665, 4.515, 20.34], [9.247, 10.393, 14.252], [6.528, 8.744, 17.633], [0.223, 4.585, 18.54]]}, "structure_after_r2SCAN": {"cell_angstrom": [10.5, 10.5, 30.0], "elements": "Si O Si O Si O Si Si O O O Si O Si O O O Si O O O O Si O Si O O O O Si O O O O O O Si Si Si Si Si O O O O O Si O O O O O O O O O Si O O O Si Si O O O Si O Si O O Si Si O O Hf Hf O O Hf O Hf O O O O Hf Hf O Hf O Hf O O Hf O O O O O Hf O Hf O O O O Hf O O O O Hf O O Hf O O Hf Hf O O Hf O Hf Hf O Hf O O O Hf O O O Hf O O O O O O Hf Hf O Zr O Ce O O O O O O Ce Ce O Zr O O Zr O O O O O Zr O Ce", "tags": "010100001111110111111101100110010010111010000111100000100001010011010010121221122121122112221112211121211111221211112211122212121221221222121222111111111111111111111111", "positions_angstrom": [[3.743, 9.258, 7.581], [5.318, -0.108, 12.857], [0.996, 9.025, 6.739], [5.54, 7.799, 12.55], [5.669, 6.847, 7.747], [3.729, 0.395, 7.794], [1.188, 6.043, 6.42], [9.689, 3.949, 6.188], [8.98, 1.408, 15.178], [4.433, 2.252, 18.605], [3.99, 1.241, 11.005], [8.628, 0.297, 9.203], [0.976, 7.722, 10.577], [1.209, 3.463, 10.974], [6.398, 7.084, 9.172], [5.169, 3.611, 11.247], [1.444, 3.94, 12.537], [5.033, 3.852, 14.976], [0.265, 4.568, 10.222], [9.128, 0.328, 10.721], [7.837, 5.886, 12.576], [0.526, 2.046, 10.897], [3.985, 4.706, 6.541], [1.644, 1.634, 15.165], [0.13, 0.519, 11.419], [5.349, 4.508, 5.616], [6.988, 3.467, 7.449], [4.076, 4.909, 14.112], [3.598, 9.102, 11.442], [10.188, 5.199, 8.854], [9.614, 4.097, 7.816], [10.378, 1.094, 13.028], [8.946, 6.193, 9.139], [3.477, 3.138, 6.78], [10.353, 9.334, 12.317], [4.702, 2.614, 8.861], [3.902, 0.086, 12.094], [9.118, 5.88, 13.576], [4.136, 2.73, 10.367], [4.295, 1.884, 7.477], [6.2, 9.12, 13.366], [2.595, 9.152, 6.432], [4.532, 5.652, 7.792], [8.241, 4.316, 5.483], [0.747, 9.041, 8.35], [2.684, 3.445, 10.287], [10.181, 7.893, 11.586], [8.266, 9.154, 8.799], [10.311, 6.708, 12.727], [8.18, 1.117, 6.445], [0.695, 7.567, 6.073], [9.844, 1.242, 8.454], [0.072, 10.287, 6.251], [0.232, 5.026, 5.602], [1.366, 10.277, 10.525], [2.716, 5.594, 6.016], [6.854, 4.629, 6.298], [5.634, 1.477, 6.664], [7.288, 1.22, 8.856], [4.357, 2.391, 14.723], [9.772, 1.103, 6.803], [2.105, 0.185, 14.617], [5.046, 8.304, 7.244], [3.22, 8.6, 8.974], [8.689, 7.849, 10.923], [8.067, 7.592, 9.432], [6.85, 6.189, 6.808], [1.692, 8.926, 9.671], [0.929, 5.877, 8.031], [10.278, 2.436, 6.004], [3.899, 7.758, 12.278], [7.044, 1.832, 7.36], [3.582, 7.554, 16.43], [3.274, 2.133, 22.25], [4.929, 9.043, 16.526], [2.025, 5.625, 23.837], [6.128, 3.879, 24.26], [10.682, 3.567, 16.348], [3.187, 9.166, 20.136], [0.878, 3.876, 24.263], [2.026, 2.127, 23.836], [4.462, 7.392, 20.638], [8.523, 2.126, 22.251], [5.883, 8.715, 14.864], [1.859, 1.763, 18.306], [9.937, 7.375, 22.732], [7.275, 2.127, 23.837], [8.702, 9.454, 15.97], [3.141, 2.03, 20.162], [0.881, 7.376, 24.257], [4.688, 7.379, 22.732], [5.802, 9.129, 22.447], [9.589, 3.912, 20.292], [5.656, 3.93, 18.835], [1.496, 5.901, 14.919], [0.88, 0.377, 24.26], [8.522, 5.63, 22.25], [9.682, 0.362, 20.643], [7.077, 3.836, 20.377], [5.606, 7.203, 18.948], [3.321, 3.88, 24.209], [8.271, 5.656, 20.06], [0.551, 5.624, 22.447], [4.363, 0.36, 20.638], [1.543, 5.718, 18.549], [9.71, 7.371, 20.598], [8.328, 9.199, 20.204], [9.513, 9.142, 18.59], [0.553, 2.127, 22.446], [3.272, 9.126, 22.249], [2.882, 7.676, 13.556], [9.938, 3.875, 22.734], [1.86, 0.392, 20.506], [4.422, 3.854, 20.59], [0.548, 0.304, 19.045], [1.973, 7.399, 20.379], [8.572, 0.381, 24.208], [2.024, 9.126, 23.834], [0.52, 7.448, 18.937], [6.856, 5.577, 18.571], [0.925, 9.56, 14.787], [9.938, 0.378, 22.733], [6.13, 0.377, 24.262], [7.274, 5.628, 23.836], [8.259, 2.193, 20.048], [3.322, 7.377, 24.207], [2.937, 5.561, 20.142], [3.322, 0.379, 24.202], [7.213, 2.598, 18.185], [8.569, 3.878, 24.205], [4.688, 3.878, 22.733], [9.347, 6.165, 18.362], [8.573, 7.378, 24.209], [8.522, 9.129, 22.251], [2.396, 5.539, 13.267], [5.802, 2.128, 22.448], [3.273, 5.628, 22.25], [6.131, 7.38, 24.259], [6.411, 4.11, 14.188], [0.549, 9.126, 22.447], [5.652, 0.492, 16.728], [4.69, 0.377, 22.731], [7.276, 9.128, 23.838], [5.801, 5.629, 22.445], [1.879, 7.72, 15.567], [3.697, 6.255, 11.705], [3.723, 1.824, 16.643], [9.544, 4.361, 13.84], [4.336, 5.603, 18.707], [0.288, 7.649, 16.812], [7.75, 9.449, 13.199], [5.015, 3.884, 16.606], [7.384, 0.319, 19.495], [5.901, 5.202, 12.4], [7.757, 0.798, 17.156], [7.169, 7.525, 20.198], [10.394, 2.734, 14.569], [8.775, 6.696, 14.95], [3.253, -0.337, 15.685], [8.707, 7.567, 16.726], [2.693, 0.336, 13.13], [9.612, 1.746, 18.466], [1.68, 9.189, 18.602], [4.49, 8.922, 18.567], [1.92, 3.746, 20.118], [9.388, 10.097, 14.128], [6.692, 8.096, 17.369], [0.455, 3.82, 18.377]]}, "run_times": ["melt and quench of 2 cells with the learned potential PET-MAD, 64 runs (168 atoms): 3,961 to 6,236 s each on 4 vCPUs (AMD EPYC, Intel Xeon).", "r²SCAN relaxation, 126 runs (168 atoms): 419 to 7,261 s each on 16 vCPUs (AMD EPYC, Intel Xeon).", "HSE06 single point, 4 runs (168 atoms): 572 to 2,660 s each on 16 vCPUs (AMD EPYC, Intel Xeon).", "r²SCAN relaxation, with no result as it passed its time limit: 21,604 s on 16 vCPUs (AMD EPYC)."]}